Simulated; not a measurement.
{"material": "amorphous As₂₇Te₇₃", "nominal_atomic_percent": {"As": 27.0, "Te": 73.0}, "how_its_cells_were_made": "A learned potential (a NEP) cooled 6 melts of about 100 atoms (starting temperature 1200 K) at 0.7 to 2.1 K/ps, under 0.3 GPa, and another, PET-MAD, annealed them. VASP, in r²SCAN+rVV10 without spin, then relaxed each glass's atoms and volume at 0 K. The melts were cooled under a load, which was chosen to bring six trial glasses near their measured densities. So fast a quench leaves more disorder than a real glass has, and the composition may really crystallise or unmix.", "cell": "Number 1 of 6. One cell's values scatter about the glass's.", "atoms_in_the_cell": {"As": 26, "Te": 71}, "structure": {"method": "A learned potential's quench, last relaxed in r²SCAN+rVV10 by our DFT code.", "cubic_cell_side_angstrom": 14.897, "positions_angstrom": {"As": [[13.94, 9.67, 10.92], [9.18, 4.86, 4.29], [2.64, 10.4, 1.94], [8.17, 8.88, 4.11], [9.21, 6.96, 2.87], [8.51, 10.51, 1.06], [2.66, 10.07, 11.28], [8.86, 12.23, 2.83], [6.17, 7.03, 10.22], [0.7, 11.58, 11.11], [7.95, 3.88, 1.3], [6.04, 12.69, 2.87], [14.4, 5.89, 8.78], [1.64, 13.5, 3.33], [4.8, 0.17, 5.46], [4.68, 12.37, 9.07], [13.25, 4.74, 6.79], [6.38, 1.63, 6.76], [7.37, 1.77, 10.55], [0.67, 4.2, 3.72], [7.35, 7.45, 5.99], [2.64, 10.38, 14.38], [0.47, 11.45, 2.52], [0.45, 7.76, 7.45], [9.22, 14.22, 1.34], [1.32, 8.19, 14.28]], "Te": [[13.44, 9.4, 8.3], [0.35, 0.34, 1.84], [7.12, 14.85, 8.65], [8.58, 11.81, 10.73], [4.81, 2.28, 11.11], [1.07, 7.97, 11.07], [1.31, 14.79, 13.61], [12.5, 13.14, 5.82], [10.78, 1.89, 6.43], [9.34, 5.12, 11.38], [1.99, 4.26, 13.02], [5.77, 5.27, 8.22], [3.79, 6.6, 12.98], [3.06, 5.13, 4.4], [7.87, 6.52, 0.55], [3.43, 6.13, 1.86], [9.82, 9.13, 12.64], [11.65, 7.68, 2.41], [6.07, 10.73, 10.85], [7.68, 9.61, 7.66], [2.19, 2.23, 2.85], [3.98, 13.21, 11.44], [2.73, 10.59, 8.7], [8.33, 13.77, 12.71], [3.03, 14.71, 7.43], [11.28, 9.34, 4.9], [8.85, 0.98, 3.33], [0.01, 12.14, 13.67], [0.03, 2.93, 5.88], [5.75, 8.96, 3.0], [11.58, 3.13, 14.55], [9.65, 6.23, 6.47], [11.5, 11.59, 3.31], [4.14, 2.51, 7.83], [10.15, 0.58, 11.44], [5.39, 1.45, 13.72], [6.61, 4.88, 4.3], [1.33, 7.94, 2.11], [6.57, 11.64, 14.57], [8.73, 7.51, 9.8], [3.38, 6.66, 7.83], [10.5, 6.65, 13.96], [1.84, 0.06, 10.87], [12.32, 4.02, 11.17], [3.59, 13.21, 1.59], [13.17, 6.51, 12.59], [8.83, 2.51, 14.12], [10.64, 10.97, 14.52], [14.8, 2.68, 10.86], [1.7, 4.55, 9.11], [12.06, 3.62, 2.28], [10.08, 14.1, 6.84], [10.15, 10.83, 7.32], [12.83, 1.85, 8.63], [12.44, 12.63, 9.93], [4.26, 8.96, 5.34], [14.0, 6.82, 5.34], [13.79, 9.1, 14.3], [8.46, 3.64, 9.08], [5.41, 3.48, 0.73], [6.41, 5.62, 12.48], [14.02, 14.2, 8.19], [0.4, 10.62, 5.05], [14.78, 5.02, 14.51], [6.2, 0.36, 2.41], [11.96, 1.03, 3.52], [11.87, 14.32, 1.16], [6.06, 12.77, 5.56], [3.04, 11.57, 5.53], [12.42, 14.07, 12.23], [5.06, 9.15, 14.29]]}}, "density": {"method": "The volume that VASP's r²SCAN+rVV10 gave after the learned potential's quench.", "known_error": "It was about 4% under the measured density in 32 chalcogenide glasses and films.", "g_per_cm3": 5.53}, "thermal_conductivity": {"method": "Calculated by the harmonic theory of Allen and Feldman, in r²SCAN+rVV10 without spin, by our plane-wave PAW DFT code. That relaxed the cell's atoms again at its volume, to 0.003 eV/Å, and found its force constants by perturbation theory, at 300 eV and Γ. They were interpolated to 4×4×4 wavevectors, with the long-ranged forces of the Born charges. A mode's diffusivity sums its couplings to the others by the heat flux, and we gave that sum's delta function a Gaussian's standard deviation of 0.28 meV, which is four spacings of the lower half of the modes. The modes have Bose–Einstein statistics, and the structure is frozen at every temperature. Anharmonicity, the long free paths of sound waves, any electrons' heat and a film's interfaces are left out.", "known_error": "It usually reads low, and it failed its check on changes. For about 35 chalcogenide glasses and films at room temperature, it gave a median of about 0.75 of the measured value, and 0.6 to 1.15 for eight in ten. Most bulk selenides read about 0.7, as did Ge₂Sb₂Te₅, the best-measured film, while one laboratory's films and two Te-rich glasses mostly read high. It followed the changes among bulk Ge–Ga–Se glasses, but among like tellurides it did worse than assuming none. Other temperatures are unchecked, and many such glasses soften or crystallise below 600 K.", "cautions": ["Some of these results are doubtful; see the notes after them."], "at_300_k_w_per_m_k": 0.149, "along_x_y_and_z_at_300_k_w_per_m_k": [0.133, 0.161, 0.152], "by_temperature_w_per_m_k": {"100 K": 0.141, "150 K": 0.146, "200 K": 0.147, "250 K": 0.148, "300 K": 0.149, "400 K": 0.149, "500 K": 0.149, "600 K": 0.149}, "notes_on_the_results": {"cautions": ["In this cell, some interpolated modes away from Γ are imaginary, and are left out.", "In this cell, halving or doubling the Gaussian changes the value at 300 K by 10%.", "In this cell, halving or doubling the Gaussian changes the value at 100 K by 11%."]}}, "dielectric_response": {"method": "Perturbation theory in r²SCAN+rVV10 by our DFT code, on one shifted k-point, with the ions' part from the harmonic modes at Γ. One soft mode can dominate that part in a cell.", "known_error": "These weren't checked against measurements, and defect levels in a quenched cell's gap can inflate them. In 99 chalcogenide cells the electronic constant was a median 6% above that of a method in VASP, and the static one 9%. In this cell, the program warned that the k-points may be too few for this response.", "electronic_dielectric_constant": 20.9, "static_dielectric_constant": 195.0, "mean_born_charges_e": {"As": 1.13, "Te": -0.42}}, "notes_on_the_results": {"remarks": ["1 of the 6 melts showed Bragg peaks at first, and ended amorphous only when cooled again, faster."]}, "run_times": ["r²SCAN+rVV10 relaxation, perturbation theory with a field and Allen–Feldman sums in our DFT code (97 atoms): 1,242 s on 16 vCPUs (AMD EPYC)."]}